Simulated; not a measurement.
{"formula": "MgHgTe2", "space_group": "P-4m2", "property": "Bader charges", "method": {"name": "r²SCAN+rVV10, with Bader's analysis of the density", "program": "our DFT code", "known_error": "In our tests on over 100 crystals, our DFT code's and VASP's mean charges of an element differed by 0.01 e in the median, and by about 0.3 e at most, in perchlorates, where our DFT code's match a calculation with all the electrons."}, "notes": ["A Bader charge is not an oxidation state: in a salt it's usually smaller, and in an alloy it also counts how the atoms share the space.", "Our own script averages the atoms' charges, and gives any maximum of the density on a bond between two like atoms of a non-metal or metalloid to those atoms.", "The values leave out spin–orbit coupling.", "The remaining notes are on the crystal's structure and ground state.", "Without spin–orbit coupling, a narrow gap in r²SCAN+rVV10 of a compound of Sb, Te, Hg or Tl can be too wide as well as too narrow.", "With spin–orbit coupling a gap in r²SCAN+rVV10 is usually too narrow, so it needn't be nearer the real one than the gap without."], "values": {"mean_charges_e": {"Mg": 1.6, "Hg": 0.19, "Te": -0.9}, "mean_basin_volumes_Å3": {"Mg": 7.6, "Hg": 29.7, "Te": 49.4}}, "structure": {"cell": {"a": 4.606, "c": 6.416}, "sites": [["Mg", "1a", 0, 0, 0], ["Hg", "1c", 0.5, 0.5, 0.5], ["Te", "2g", 0, 0.5, 0.2432]], "relaxed_in": "r²SCAN+rVV10", "starting_structure": "a calculated one from the Open Quantum Materials Database"}, "ground_state": {"method": "r²SCAN+rVV10", "program": "our DFT code", "energy_above_hull_meV_per_atom": 15, "magnetic_order": "none"}, "run_times": {"this_property": ["Our DFT code, r²SCAN+rVV10 single point with Bader charges (4 atoms, 256 k-points): 9 s on 4 vCPUs (AMD EPYC)."]}}